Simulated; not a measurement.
{"formula": "TiTa5C6", "space_group": "C2/m", "property": "orbital make-up of the electronic states", "method": {"name": "r²SCAN, with Löwdin's projections of the states", "program": "our DFT code", "known_error": "In our tests on 61 crystals, our DFT code and VASP agreed within 0.05 eV on a centre and 1 point on a share nine times in ten, but another choice of orbitals often changes a share by 10 to 60% of itself, and typically moves a centre by 0.1 eV, or by 0.3 for an early metal's d and 0.7 for a metal's p."}, "notes": ["Our DFT code projects the states on free atoms' orbitals, made orthogonal by Löwdin's method, and our own script averages over energy, so counts and shares are approximate.", "A shell's centre is the mean energy of the middle 80% of its filled states, over all its element's atoms, and its marks are the means around their 10% and 90% points. Its count includes its share of the bonds, so a formally empty shell has one too.", "Energies are from the Fermi level, and states are counted down to −17 eV. A shell may have gaps between its marks, so its centre is a mean and needn't be a level. Weight in a distant band can pull a mark far out, and the centre too.", "Densities of states are of both spins, and are converged to about 5%, except beside narrow peaks and in dips. Those at the Fermi level are averaged over about 0.1 eV, so beside a steep edge they take in its tail.", "The rest of the states lies in shells that aren't named, such as most elements' outer s, or in no orbital, as between the atoms. Most metals' empty p shells aren't projected on, so their neighbours' counts and shares take in part of that weight.", "These states are calculated without spin–orbit coupling, which would split Ta 5d."], "values": {"filled_shells": {"Ti 3d": {"electrons_per_atom": 2.7, "centre_eV": -3.96, "lower_mark_eV": null, "upper_mark_eV": -0.7}, "Ta 5d": {"electrons_per_atom": 3.7, "centre_eV": null, "lower_mark_eV": null, "upper_mark_eV": -1.3}, "C 2p": {"electrons_per_atom": 3.4, "centre_eV": -4.78, "lower_mark_eV": -7.0, "upper_mark_eV": -2.1}}, "states_at_the_fermi_level_per_eV_per_atom": 0.31, "mean_states_per_eV_per_atom_in_ranges_from_the_fermi_level": {"−1.5 to 0 eV": 0.24, "−0.3 to 0 eV": 0.29, "0 to 0.3 eV": 0.3, "0 to 1.5 eV": 0.39}, "shares_at_the_fermi_level_percent": {"Ta 5d": 56, "C 2p": 23, "Ti 3d": 16, "the rest": 4}, "states_at_the_fermi_level_per_eV_per_atom_of_its_element": {"Ti 3d": 0.61, "Ta 5d": 0.42, "C 2p": 0.14}}, "structure": {"cell": {"a": 5.44, "b": 9.424, "c": 5.439, "beta": 109.46}, "sites": [["Ti", "2a", 0, 0, 0], ["Ta", "2d", 0, 0.5, 0.5], ["Ta", "4g", 0, 0.3334, 0], ["Ta", "4h", 0, 0.1647, 0.5], ["C", "4i", 0.2482, 0, 0.7523], ["C", "8j", 0.2485, 0.1656, 0.2491]], "relaxed_in": "r²SCAN", "starting_structure": "a calculated one from the Alexandria database"}, "ground_state": {"method": "r²SCAN", "program": "our DFT code", "energy_above_hull_meV_per_atom": 0, "magnetic_order": "none"}, "notes_on_the_results": {"notes": ["Part of Ta 5d lies far down, among the s bands, which pull its lower mark down to −11.2 eV, and can pull its centre too, which comes out at −5.18 eV, so neither is given as a value.", "Part of Ti 3d lies far down, among the s bands, which pull its lower mark down to −9.0 eV, so that isn't given as a value.", "Within 1.5 eV of the Fermi level the density of states, per eV and atom and averaged over about 0.1 eV, is highest (0.57) at the upper end of that range. Within 1.5 eV of the Fermi level it is lowest (0.17) at the lower end of that range."]}, "run_times": {"this_property": ["Our DFT code, r²SCAN single point with density of states (12 atoms, 448 k-points, 2,925-point k-mesh for the density of states): 44 s on 16 vCPUs (AMD EPYC)."]}}